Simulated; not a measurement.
{"formula": "Na2SeO3", "space_group": "P2_1/c", "property": "barrier to an ion's migration", "of": {"ion": "Na", "charge": 1, "mechanism": "interstitial", "path": "the easiest"}, "method": {"name": "r²SCAN in a supercell, on paths from nudged elastic bands in the learned potential PET-MAD", "program": "The DFT code, with UPET 0.3.1 and ASE 3.30 for the paths", "known_error": "For insulators' own interstitials we have compared only four barriers with measurements, and plain r²SCAN was 0.2 to 0.4 eV too low for F in three fluorites, and 0.06 for Ag in AgBr."}, "notes": ["The barrier is the least energy, above the lowest form of one isolated interstitial, at which the hops that were found join into an endless path. The energy to make the interstitial, its binding to other defects, and zero-point motion are left out.", "The supercell has 48 atoms and repeats every 8.3 Å, with the crystal's lattice held. The interstitial is made by adding Na⁺, against a uniform background charge, so no polaron goes with it.", "The potential's own figures, the hops' lengths and the size corrections come from structures that the learned potential PET-MAD relaxed and DFT didn't. The potential was trained on r²SCAN, and has no notion of charge.", "Each energy has its own size correction, for the strain between the defect and its periodic copies, which the potential finds in a cell of 288 atoms.", "An element's sites are numbered in the order in which the structure lists them.", "The search follows a limited number of forms and hops, and can miss a lower path.", "Fixed settings of the search for hops, unless a run says otherwise: BFGS relaxes the defect's forms to 0.015 eV/Å or for 150 steps, whichever comes first. Each hop is first relaxed halfway along, in up to 5 of the roomiest ways past the atoms in between. Only hops that may bear on a barrier, and a few more, get a band, by one of those ways. Another way gets one only if its middle lies below that band's top, so a lower way can be missed. A band starts with 5 to 9 images between its ends, and has springs of 1 eV/Å² and the improved tangent. FIRE moves it to 0.3 eV/Å or for 25 steps, and then, with its top image climbing and looser limits for the others, to 0.04 eV/Å or for 80 steps. A band that passes a resting place is split there. A top image that hasn't settled is then moved on its own, by BFGS. A hop is given up if its ends relax to other places, if over 0.12 eV/Å is left on its top image, or if an atom jumps over 2.2 Å between images. In a larger cell BFGS relaxes each form and saddle to 0.01 eV/Å or for 110 steps, with a saddle kept from moving along its unstable mode, or along its band if none is found. It counts as lost there if its fastest atom's distance to one of its 4 nearest neighbours changes by over 0.3 Å. Any band still running 120 minutes into the search is stopped, and so is any relaxation at 180 minutes.", "Fixed settings of the denser bands in PET-MAD: up to 12 hops that still have no saddle, and may decide the easiest path or the barrier that was asked for, get such bands from two starts, and keep the lower. Those have 7 to 35 images between their ends, whatever number the run has set, and springs of 5 eV/Å². FIRE moves them whole for up to 250 steps, and only then do their top images climb, by BFGS. They are given up 220 minutes into the search, and in this potential the search's other two limits on time are 180 minutes longer than usual.", "Fixed settings of DFT's correction of a hop: it takes up to 10 quasi-Newton steps, which start from the potential's force constants and move no atom over 0.2 Å. They end once the next is predicted to change the energy by under 0.02 eV, or 0.06 after the last that is allowed, and that change is added. A saddle whose first forces reach 0.15 eV/Å (rms) is also tested by a step off it, if any step is left.", "The remaining notes are on the crystal's structure and ground state.", "The gap in r²SCAN is typically 20 to 30% too narrow, by our tests."], "values": {"barrier_eV": 0.35, "path_crosses_the_crystal": "along c", "hops_calculated_in_DFT": [{"between": "form B and form C", "atoms_move_by_Å": [2.59, 1.61, 1.53], "saddle_above_the_lowest_form_eV": 0.24}, {"between": "form B and form D", "atoms_move_by_Å": [1.9, 1.59], "saddle_above_the_lowest_form_eV": 0.24}, {"between": "form C and form D", "atoms_move_by_Å": [1.97, 1.59, 1.01], "saddle_above_the_lowest_form_eV": 0.24}, {"between": "form A and form B", "length_Å": 2.2, "saddle_above_the_lowest_form_eV": 0.29}, {"between": "form A and form C", "atoms_move_by_Å": [2.17, 1.01], "saddle_above_the_lowest_form_eV": 0.29}, {"between": "form A and form A", "length_Å": 2.02, "saddle_above_the_lowest_form_eV": 0.35}], "energy_above_the_lowest_form_eV": {"form A": 0.0, "form C": 0.14, "form B": 0.14, "form D": 0.24}, "neighbours_of_the_moving_ion": {"at_the_limiting_saddle": "4 O at 2.24 to 2.53 Å and 2 Se at 2.48 Å", "nearest_other_atom_there": "Na at 2.95 Å", "nearest_O_there_had_they_not_moved": "2.38 to 2.61 Å"}, "size_correction_in_the_barrier_eV": 0.01, "by_the_learned_potential_alone": {"barrier_eV": 0.36, "energies_along_the_limiting_hop_without_size_correction_eV": [0.0, 0.1, 0.28, 0.35, 0.29, 0.11, 0.01], "limiting_hop_bows_by_Å": 0.0}}, "structure": {"cell": {"a": 4.865, "b": 9.942, "c": 6.816, "beta": 91.17}, "sites": [["Na", "4e", 0.2395, 0.087, 0.1497], ["Na", "4e", 0.2576, 0.7468, 0.0884], ["Se", "4e", 0.2761, 0.0836, 0.6872], ["O", "4e", 0.2181, 0.21, 0.8526], ["O", "4e", 0.2531, 0.558, 0.3302], ["O", "4e", 0.3779, 0.5995, 0.837]], "relaxed_in": "r²SCAN", "starting_structure": "a measured one from the Crystallography Open Database"}, "ground_state": {"method": "r²SCAN", "program": "dft", "energy_above_hull_meV_per_atom": 0, "magnetic_order": "none"}, "notes_on_the_results": {"notes": ["As the potential relaxes it, without DFT, the interstitial can rest in several forms. Form A is at (0.02, 0.08, 0.42), with 4 O at 2.18 to 2.43 Å, 2 Se at 2.56 to 2.59 Å and 2 Na at 2.59 Å. Form B, which is 0.12 eV higher, is at (0.43, 0.15, 0.32), with 4 O at 2.17 to 2.43 Å, 1 more O at 2.58 Å, 3 Se at 2.78 to 2.96 Å and 2 Na at 2.49 Å. Form C, which is 0.12 eV higher, is a pair of Na atoms 2.49 Å apart, in place of one on a site of Na1. Form D, which is 0.23 eV higher, is at (0.07, 0.74, 0.39), with 4 O at 2.11 to 2.24 Å, 1 Se at 2.65 Å and 3 Na at 2.34 to 2.64 Å.", "On the potential's interstitial and saddle, r²SCAN found forces of 0.14 eV/Å (rms). Relaxing them in r²SCAN moved atoms by up to 0.07 Å. That took 1 step for the interstitial and 1 step for the saddle.", "Of 40 candidate hops, the potential has a finished band for 30. The search dropped 4 of the 40 beforehand, for lying over about 5 eV halfway or for sliding to another resting place. With no correction for the cell's size, it has the limiting hop's top at 0.35 eV. The lowest hops that this calculation left to the potential are one from form C to form C, in which 3 atoms move together, by 1.74, 1.53 and 1.53 Å, with its top at 0.39 eV; one from form A to form C, in which 2 atoms move together, by 3.54 and 1.53 Å, at 0.48 eV; one from form B to form C, in which 3 atoms move together, by 2.71, 1.90 and 1.53 Å, at 0.52 eV. Those with no finished band include one from form B to form C, of 1.01 Å, whose roughly relaxed middle lies at 0.17 eV.", "Joining hops into one network in all three directions takes 0.52 eV, by a calculation that rests partly on structures which only the potential relaxed.", "In the supercell the potential has 0.35 eV for the saddle that limits its own easiest path, and on the same structures, with no atom moved, a second potential, PET-OMat, has 0.37 eV."]}, "run_times": {"this_property": ["The learned potential PET-MAD, relaxations and nudged elastic bands for an interstitial's hops, then single points of the smaller cell in PET-OMat (49 atoms, at least 30 paths, minima and saddles relaxed again with 289 atoms): 30 min on 16 vCPUs (Intel Xeon).", "The learned potential PET-MAD, finite-difference Hessian to precondition DFT's steps, 10 runs (49 atoms): 25 to 38 s each on 4 vCPUs, summing to 5.5 min.", "r²SCAN single point, 20 runs (49 atoms, 1 k-point, charged cell): 9 to 37 s each on 4 vCPUs, summing to 4.5 min.", "Together these used 8.8 vCPU-hours."]}}